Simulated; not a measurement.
{"formula": "InGaAs2", "space_group": "P-4m2", "property": "point defect", "of": {"defect": "Fe on Ga's site"}, "method": {"name": "r²SCAN+rVV10 supercell at one k-point, searched from several starting structures in PBEsol, corrected for its size, and set against HSE06's band edges", "program": "VASP 6.6.1, with our DFT code for the band edges and the permittivity, and pydefect 0.10.1 for the correction", "known_error": "Twenty-nine levels of Ti to Cu, nearly all in tetrahedral semiconductors, were 0.2 eV from measured ones on average, but both in gaps of over 3.5 eV were 0.8 too high; formation energies were 0.5 eV off for Schottky and Frenkel pairs, nearly all in halides, and a like calculation of neutral oxygen vacancies was 0.8 eV off."}, "notes": ["Where Fe has a partly filled d or f shell, its levels are less sure, since r²SCAN misplaces such a shell."], "caution": "Some of these results are doubtful; see the notes after them.", "structure": {"cell": {"a": 4.136, "c": 5.898}, "sites": [["In", "1a", 0, 0, 0], ["Ga", "1c", 0.5, 0.5, 0.5], ["As", "2g", 0, 0.5, 0.2702]], "relaxed_in": "r²SCAN+rVV10", "starting_structure": "a calculated one from the Materials Project"}, "values": {"host_band_gap_eV": 0.7, "stable_charges": [0, -1], "transition_levels": [{"charges": "0/-1", "above_valence_band_eV": 0.54, "below_conduction_band_eV": 0.16}], "formation_energy_with_fermi_level_at_valence_band_top_eV": {"+2": 1.89, "+1": 1.27, "0": 0.9, "-1": 1.44, "-2": 2.92}, "formation_energy_with_fermi_level_in_mid_gap_eV": 0.9, "growth_for_these_energies": {"favours_the_defect": "most", "chemical_potentials_from_elements_at_0_K_eV": {"Fe": -0.02, "Ga": -0.64}, "in_equilibrium_with": ["the phases into which the crystal would decompose, in its place", "solid InAs from the Materials Project", "solid Fe₁₄As from our own calculations", "solid FeAs₂ from the Materials Project"]}, "unpaired_electrons": {"0": 5, "-1": 4}, "capture_of_a_carrier": {"charge_before": -1, "captures": "hole", "zero_phonon_line_eV": 0.54, "relaxation_energy_eV": 0.06, "mean_phonon_energy_meV": null, "huang_rhys_factor": null, "classical_barrier_to_nonradiative_capture_eV": null, "emission_peak_if_radiative_eV": 0.48, "emission_width_at_300_K_eV": 0.13}}, "ground_state": {"method": "r²SCAN+rVV10", "program": "our DFT code", "energy_above_hull_meV_per_atom": 23, "magnetic_order": "none"}, "notes_on_the_results": {"notes": ["Charges from +3 to −3 were calculated, in a supercell of 48 atoms whose images lie 11.0 Å apart. There, at one mean-value k-point, away from Γ, VASP relaxed 31 defect structures with PBEsol, and then, with r²SCAN+rVV10, the best at each charge that the defect held. A relaxation stops, often at its first step in the second functional, once it is predicted to gain under 4 meV more in the first or 8 meV in the second, and that gain is counted. One that runs out of steps may have up to 50 meV left. The size correction (after Kumagai and Oba) uses a static permittivity of 14.7 to 15.3 by axis. Across a direct gap of only 0.37 eV that permittivity may be too large, and so the correction too small.", "Aligned by the mean electrostatic potential, HSE06's valence-band top lies 0.15 eV below r²SCAN+rVV10's, and its conduction-band bottom 0.21 eV above r²SCAN+rVV10's, whose gap is 0.34 eV with the supercell's settings. Unless it is said below, a deep level stays put while those edges move, so its depth changes by that edge's shift.", "No positive state was found to be stable in the gap (though the crossing (+1/0) lies only 0.38 eV inside the valence band).", "At a charge of −1, with four unpaired electrons and 91% of the atoms' spin on one Fe, it has 4 As at 2.42 Å, where Ga had 4 As at 2.47 Å. At a charge of 0, with five unpaired electrons and 83% of the atoms' spin on one Fe, it has 4 As at 2.42 Å, where Ga had 4 As at 2.47 Å.", "These energies put the crystal 23 meV per atom above its competing phases of other formulas, which is within the functional's error, so it is taken as level with them, which narrows the chemical potentials' range or fixes them.", "At a charge of −1 the defect can capture a hole from the valence-band top, which frees 0.54 eV. The atoms then move, by 1.0 amu^½ Å in mass-weighted distance, and give 0.06 eV to phonons, so the emission peaks at 0.48 eV. Of that relaxation, 0.02 eV is the correction for the cell's size, mostly for the ions' polarisation beyond it. The motion and its forces are only those within the cell. They relax too little within the cell for the phonons' energy to be told from noise, but by a classical estimate the band is 0.13 eV wide at half its height at 300 K. As it came, that energy is 22 meV, for a Huang–Rhys factor of 2.6, which is only for information. The two states' parabolas cross 0.98 eV up, which is the classical barrier to capture without light. Any error in HSE06's gap passes into these energies. This isn't the light of a transition within Fe's own d or f shells, which wasn't calculated. With so little relaxation the barrier can't be told from noise either. In our tests in GaN, this method's emission peaks were 0.15 to 0.9 eV too low.", "With the Fermi level at the valence-band top, the formation energy is 2.77 eV at a charge of +3. By these runs that charge is never stable, and in a larger cell the defect may not keep it.", "At a charge of +2, +1 and −2, where it isn't stable, the last carriers may be the band's own, which only so small a cell holds near the defect. The level (0/−1) lies inside r²SCAN's own conduction band, and would leave the gap if it moved with that edge to HSE06's. Only the nearest neighbours are listed, so longer bonds may be left out.", "The remaining notes are on the crystal's structure and ground state.", "Another structure of this formula, one from Alexandria in space group I-42d, lies 15 meV per atom below the crystal.", "In r²SCAN+rVV10, a gap as narrow as this crystal's is often half the real one, or less."]}, "run_times": {"this_property": ["Our DFT code, r²SCAN single point, 2 runs (4 atoms): 5 s (96 k-points) and 10 s (392 k-points) on 4 vCPUs (AMD EPYC).", "Our DFT code, r²SCAN single point with band energies, 4 runs (4 atoms): from 6 s (216 k-points, bands at 3 k-points) to 14 s (216 k-points, bands at 138 k-points) on 4 vCPUs (AMD EPYC), summing to 34 s.", "Our DFT code, HSE06 single point with band energies (4 atoms, 245 k-points, bands at 1 k-point): 33 s on 16 vCPUs (AMD EPYC).", "Our DFT code, r²SCAN DFPT Γ-point phonons, permittivity and Born charges with their ground state (4 atoms, 392 k-points, further k-points of its own for the field's response): 38 s on 16 vCPUs (AMD EPYC).", "pydefect, finite-size charge corrections, 37 runs: 2 to 3 s each on 4 vCPUs (AMD EPYC), summing to 83 s.", "Its runs, timed or not, include those on the perfect crystal, and any on an element, but not those behind its hull of competing phases."]}}